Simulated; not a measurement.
{"formula": "La(OH)3", "space_group": "P6_3/m", "property": "band gap", "method": {"name": "HSE06, without phonons or spin–orbit coupling, but for the values that name the coupling", "program": "dft"}, "structure": {"cell": {"a": 6.552, "c": 3.841}, "sites": [["La", "2c", "1/3", "2/3", 0.25], ["O", "6h", 0.3913, 0.082, 0.25], ["H", "6h", 0.2762, 0.1324, 0.25]], "relaxed_in": "r²SCAN", "starting_structure": "a calculated one from the Materials Project"}, "values": {"band_gap_eV": 5.41, "gap_type": "direct", "valence_top_at": "Γ", "conduction_bottom_at": "Γ", "least_direct_gap_eV": 5.41, "band_gap_with_spin_orbit_eV": 5.41}, "ground_state": {"method": "r²SCAN", "program": "dft", "energy_above_hull_meV_per_atom": 0, "band_gap_eV": 4.28, "magnetic_order": "none"}, "notes_on_the_results": {"notes": ["Spin–orbit coupling doesn't change the gap in r²SCAN on this structure, and so is taken not to change HSE06's."], "on_the_method": {"known_error": "In our tests on crystals other than halides to which it gave 4 to 6 eV, HSE06 missed 14 measured band gaps by 0.4 eV on average, nearly always too narrow, and 28 edges of absorption by as much, either way."}}, "run_times": {"this_property": ["HSE06 single point with band energies (14 atoms, 45 k-points, bands at 1 k-point): 9 s on 16 vCPUs (AMD EPYC).", "r²SCAN+SOC single point with band energies (14 atoms, 96 k-points, with a search for the band edges over many further k-points): 6 s on 16 vCPUs (AMD EPYC).", "Together these used 4.0 vCPU-minutes.", "Of these, the runs added for a study of the band edges with spin–orbit coupling (methods run: r²SCAN+SOC) used 96 vCPU-seconds.", "A calculation may also rest on runs that weren't added for it."]}}